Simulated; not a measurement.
{"reaction": "SiMe3(NHtBu) → SiMe3(NH2) + Me2C=CH2", "what": "Loss of an alkene from NHtBu in (tert-butylamino)trimethylsilane, in the gas", "ligands": {"Me": "methyl", "NHtBu": "tert-butylamido", "NH2": "amido"}, "about": "Each species is calculated as one uncharged molecule in vacuum, in its lowest form found, whatever its form in a real solid, liquid or vapour. Molecules are chosen to fill series, and some have never been made.", "series": ["Loss of an alkene from NHtBu in MMe3(NHtBu), in the gas", "Loss of an alkene from X in SiMe3X, in the gas", "Loss of an alkene from NHtBu in Si(NHtBu)Z3, in the gas"], "method": {"program": "The DFT code, in Gaussian basis sets, with all electrons and scalar relativity (X2C).", "structures": "Shapes, conformers and spins were searched with the learned potential OrbMol-v2. The lowest few of each spin were then relaxed in PBE0-D3(BJ), which also gave the harmonic vibrations. That used x2c-TZVPPall on C and H, and the energies' basis on other atoms.", "energies": "Single points on those structures, each with a search for lower electronic states, in x2c-TZVPPall (quadruple zeta from K on) with added diffuse functions, and with no counterpoise correction. Open shells are unrestricted, and so is a singlet where that lowers it. Each species has the spin that is lowest in ωB97M-V, which is the main method. ωB97M(2) is a double hybrid.", "CCSD(T)": "On restricted Hartree–Fock orbitals, in x2c-TZVPPall, plus MP2's change on going to x2c-QZVPPall with added diffuse functions. Hf to Hg instead have cc-pwCVTZ-PP and cc-pwCVQZ-PP, with core potentials. The valence is correlated, with any shells just under it, and the rest is frozen. It isn't extrapolated to a complete basis.", "thermal_terms": "An ideal gas at 1 bar, of rigid rotors with PBE0-D3(BJ)'s unscaled harmonic vibrations. The entropy of modes under about 100 cm⁻¹ is damped by Grimme's formula. Only one conformer counts, so entropies and free energies of floppy molecules are rough. All the methods share these terms, and the spin–orbit shift.", "charges_and_bond_orders": "Intrinsic charges and spin populations come from the DFT code's own form of intrinsic atomic orbitals, and bond orders are Wiberg–Mayer indices in similar orbitals.", "spin_orbit_coupling": "Only degenerate radicals' first-order lowering is counted, from their PBE0 orbitals, or for a free atom from the DFT code's built-in PBE atom."}, "check_against_measurements": "This kind of step is unchecked, as the check had no such case. On 16 measured enthalpies of reductive elimination (of H2, CH4, SiH4 or a halogen, mostly from groups 13 and 14), ωB97M-V is off by a mean of 11 kJ/mol (3.7%), and passes the marks that were set beforehand.", "check_of_the_search": "Of 139 random reactions that were searched again, with 2.5 times the effort and other random starts, 0 of 263 species and 2 of 32 saddles came out over 4 kJ/mol lower. The largest fall in a barrier was 41 kJ/mol (13%). The reaction enthalpies moved by a mean of 0.1 kJ/mol (0.04%). That leaves out 1 whose repeat hadn't ended.", "products_less_reactants": {"enthalpy_at_298_K_kJ_per_mol": {"ωB97M-V": 60.7, "PBE0-D3(BJ)": 65.8, "r²SCAN-D4": 58.0, "ωB97M(2)": 62.3, "CCSD(T)": 59.7}, "agreement": "The 5 values agree on its sign. They span 8 kJ/mol, or 13% of ωB97M-V's.", "its_parts_kJ_per_mol": {"ωB97M-V electronic energy": 71.0, "spin–orbit shift": 0.0, "PBE0-D3(BJ) zero-point energy": -13.5, "heating to 298 K": 3.2}, "PBE0-D3(BJ)_entropy_at_298_K_J_per_mol_K": 188, "ωB97M-V_Gibbs_energy_at_1_bar_kJ_per_mol": {"298 K": 5, "500 K": -35, "700 K": -75}, "D3(BJ)_dispersion's_part_of_PBE0's_value_kJ_per_mol": 20.1}, "barrier": {"path": "One step, in the reactant's spin, in which a hydrogen moves from the alkyl group's second carbon to the ligand's donor atom, whose bond to that group breaks. No other mechanism was searched, and one may be faster.", "search": "It's the lowest found in 24 tries with the learned potential OrbMol-v2, refined in PBE0-D3(BJ). Only the potential's own saddle, which lies close by, was followed downhill to both sides.", "check_against_measurements": "This kind of step is unchecked, as the check had no such case. A check on 9 measured activation energies (of β-hydride elimination from alkyls of B, Al and Ga, and of the decay of SiH4, Si2H6 and GeH4) missed its marks, as only 5 gave a saddle in PBE0. With ωB97M-V added for such saddles, 9 of the same cases give one, and ωB97M-V is off by a mean of 10 kJ/mol (6.3%), and most on Si2H6, whose saddle lies under its products. Its changes between like molecules are 83% off, and too few are clear for a verdict.", "from_the_separate_reactants_to_the_saddle_without_tunnelling": {"enthalpy_at_298_K_kJ_per_mol": {"ωB97M-V": 293.4, "PBE0-D3(BJ)": 286.4, "r²SCAN-D4": 282.5, "ωB97M(2)": 296.5, "CCSD(T)": 296.6}, "agreement": "The 5 values agree on its sign. They span 14 kJ/mol, or 5% of ωB97M-V's.", "its_parts_kJ_per_mol": {"ωB97M-V electronic energy": 309.3, "spin–orbit shift": 0.0, "PBE0-D3(BJ) zero-point energy": -15.9, "heating to 298 K": 0.0}, "PBE0-D3(BJ)_entropy_at_298_K_J_per_mol_K": 2, "ωB97M-V_Gibbs_energy_at_1_bar_kJ_per_mol": {"298 K": 293, "500 K": 293, "700 K": 293}, "D3(BJ)_dispersion's_part_of_PBE0's_value_kJ_per_mol": -1.9}, "saddle_in_PBE0-D3(BJ)": {"imaginary_wavenumber_cm⁻¹": 787, "breaking": [{"bond": "C–H", "length_Å": 1.768, "order": 0.24}, {"bond": "N–C", "length_Å": 1.631, "order": 0.76}], "forming": [{"bond": "N–H", "length_Å": 1.11, "order": 0.61}], "moving_hydrogen's_intrinsic_charge_e": 0.31, "centre's_intrinsic_charge_e": 1.27, "atoms_Å": "Si 0.000 0.000 0.000; C 1.762 -0.321 0.519; H 2.295 0.610 0.723; H 2.288 -0.831 -0.292; H 1.823 -0.951 1.406; C -0.992 -1.560 -0.188; H -0.640 -2.115 -1.062; H -2.048 -1.321 -0.328; H -0.914 -2.215 0.680; C -0.033 0.993 -1.580; H 0.515 1.933 -1.482; H 0.427 0.426 -2.393; H -1.058 1.227 -1.874; C -0.389 -0.424 3.245; C -1.316 0.648 2.707; C -2.731 0.285 2.434; C -1.174 1.933 3.500; N -0.850 1.055 1.197; H -0.467 -1.346 2.666; H -0.703 -0.659 4.262; H 0.660 -0.114 3.278; H -3.441 0.766 3.105; H -2.906 -0.792 2.389; H -1.947 1.021 1.031; H -1.469 1.744 4.533; H -1.839 2.702 3.101; H -0.147 2.312 3.506; H -0.492 2.008 1.173"}}, "rates": {"method": "Transition-state theory for this one path, with no tunnelling or recrossing. It's capped where the step or its reverse would outrun the collisions of hard spheres 5 Å across. It's the forward rate alone, in the high-pressure limit, so a small molecule at a reactor's pressure can be far slower, and a surface far faster. The rates aren't checked against measurements, and an error of 10 kJ/mol changes one 8-fold at 300 °C. The methods share their entropies, whose error can be tenfold too, and isn't in the spread.", "200 °C": {"log10_of_the_rate_per_s": {"ωB97M-V": -19.3, "PBE0-D3(BJ)": -18.6, "r²SCAN-D4": -18.1, "ωB97M(2)": -19.7, "CCSD(T)": -19.7}, "spread_across_methods_in_powers_of_ten": 1.6, "in_ωB97M-V": {"set_by": "the saddle", "ΔH_kJ_per_mol": 293, "log10_of_the_prefactor_of_exp(−ΔH/RT)_per_s": 13.0}}, "300 °C": {"log10_of_the_rate_per_s": {"ωB97M-V": -13.6, "PBE0-D3(BJ)": -13.0, "r²SCAN-D4": -12.6, "ωB97M(2)": -13.9, "CCSD(T)": -13.9}, "spread_across_methods_in_powers_of_ten": 1.3, "in_ωB97M-V": {"set_by": "the saddle", "ΔH_kJ_per_mol": 293, "log10_of_the_prefactor_of_exp(−ΔH/RT)_per_s": 13.1}}, "400 °C": {"log10_of_the_rate_per_s": {"ωB97M-V": -9.6, "PBE0-D3(BJ)": -9.1, "r²SCAN-D4": -8.8, "ωB97M(2)": -9.8, "CCSD(T)": -9.9}, "spread_across_methods_in_powers_of_ten": 1.1, "in_ωB97M-V": {"set_by": "the saddle", "ΔH_kJ_per_mol": 293, "log10_of_the_prefactor_of_exp(−ΔH/RT)_per_s": 13.1}}}, "species": [{"species": "SiMe3(NHtBu)", "name": "(tert-butylamino)trimethylsilane", "formula": "C7H19NSi", "spin": "singlet", "starts_relaxed": {"by the learned potential": 32, "by DFT, until clearly higher": 1}, "in_PBE0-D3(BJ)": {"bonds_to_the_centre": [{"ligand": "Me", "count": 3, "distances_Å": {"Si–C": 1.879}, "bond_order": 0.84, "relaxed_force_constant_N_per_m": 275, "ligand's_intrinsic_charge_e": -0.32}, {"ligand": "NHtBu", "count": 1, "distances_Å": {"Si–N": 1.73}, "bond_order": 0.88, "relaxed_force_constant_N_per_m": 387, "ligand's_intrinsic_charge_e": -0.35}], "angles_degrees": {"C–Si–C": [108, 109], "C–Si–N": [104, 112, 114]}, "centre's_charge_e": {"intrinsic": 1.28, "Bader": 2.94}, "dipole_moment_D": 0.52, "highest_filled_level_eV": -6.37, "orbital_gap_eV": 6.09, "zero_point_energy_kJ_per_mol": 654.9, "entropy_at_298_K_J_per_mol_K": 477, "strongest_harmonic_infrared_bands_[cm⁻¹,km/mol]": [[853, 178], [885, 140], [1047, 92], [1270, 177], [3132, 116]], "atoms_Å": "Si 0.000 0.000 0.000; C 1.257 -1.305 0.495; H 2.166 -0.846 0.890; H 1.535 -1.914 -0.370; H 0.867 -1.984 1.258; C -1.480 -0.880 -0.739; H -1.180 -1.431 -1.635; H -2.253 -0.164 -1.025; H -1.924 -1.597 -0.047; C 0.757 1.122 -1.294; H 1.651 1.623 -0.915; H 1.050 0.548 -2.176; H 0.048 1.887 -1.616; C 0.344 0.579 3.569; C -0.866 0.791 2.656; C -1.744 -0.453 2.683; C -1.674 1.983 3.159; N -0.447 1.067 1.287; H 0.935 -0.274 3.232; H 0.037 0.399 4.603; H 0.989 1.461 3.557; H -2.081 -0.653 3.701; H -1.198 -1.333 2.338; H -2.621 -0.320 2.047; H -2.003 1.830 4.189; H -2.551 2.140 2.529; H -1.069 2.895 3.134; H -0.052 1.992 1.202"}}, {"species": "SiMe3(NH2)", "name": "aminotrimethylsilane", "formula": "C3H11NSi", "spin": "singlet", "starts_relaxed": {"by the learned potential": 24, "by DFT, until clearly higher": 1}, "in_PBE0-D3(BJ)": {"bonds_to_the_centre": [{"ligand": "Me", "count": 3, "distances_Å": {"Si–C": 1.869}, "bond_order": 0.88, "relaxed_force_constant_N_per_m": 289, "ligand's_intrinsic_charge_e": -0.3}, {"ligand": "NH2", "count": 1, "distances_Å": {"Si–N": 1.732}, "bond_order": 0.88, "relaxed_force_constant_N_per_m": 368, "ligand's_intrinsic_charge_e": -0.38}], "angles_degrees": {"C–Si–C": [109, 112], "C–Si–N": [107, 114]}, "centre's_charge_e": {"intrinsic": 1.31, "Bader": 2.94}, "dipole_moment_D": 0.71, "highest_filled_level_eV": -6.98, "orbital_gap_eV": 6.68, "zero_point_energy_kJ_per_mol": 358.1, "entropy_at_298_K_J_per_mol_K": 376, "strongest_harmonic_infrared_bands_[cm⁻¹,km/mol]": [[397, 173], [853, 102], [903, 303], [1272, 97], [3123, 52]], "atoms_Å": "Si 0.000 0.000 0.000; C 1.824 -0.178 -0.367; H 2.360 -0.577 0.496; H 2.266 0.786 -0.629; H 1.992 -0.854 -1.210; C -0.301 1.080 1.496; H 0.221 0.689 2.372; H -1.366 1.134 1.735; H 0.047 2.100 1.318; C -0.840 0.781 -1.486; H -1.915 0.887 -1.319; H -0.703 0.169 -2.381; H -0.436 1.774 -1.696; N -0.593 -1.580 0.391; H -1.517 -1.683 0.777; H -0.386 -2.355 -0.218"}}, {"species": "Me2C=CH2", "name": "isobutene", "formula": "C4H8", "smiles": "C=C(C)C", "spin": "singlet"}], "run_times": ["search over shapes, conformers and spins, with the learned potential OrbMol-v2, 3 runs (12 to 28 atoms): 18 to 116 s each on 4 vCPUs (AMD EPYC, Intel Xeon).", "PBE0-D3(BJ) relaxations and vibrations, in the DFT code (28 atoms): 152 s on 8 vCPUs (AMD EPYC).", "single points in four functionals, with PBE0's charges and bond orders, in the DFT code, 2 runs (28 atoms): 191 to 194 s each on 8 vCPUs (AMD EPYC).", "PBE0-D3(BJ) relaxations and vibrations, in the DFT code, 2 runs (12 to 16 atoms): 16 to 36 s each on 4 vCPUs (AMD EPYC).", "single points in four functionals, with PBE0's charges and bond orders, in the DFT code, 2 runs (12 to 16 atoms): 53 to 86 s each on 4 vCPUs (AMD EPYC).", "CCSD(T) in a triple-zeta basis, and MP2 in a quadruple-zeta one, in the DFT code, 2 runs (28 atoms): 26 to 32 s each on one H200.", "CCSD(T) in a triple-zeta basis, and MP2 in a quadruple-zeta one, in the DFT code (16 atoms): 33 s on 16 vCPUs (AMD EPYC).", "CCSD(T) in a triple-zeta basis, and MP2 in a quadruple-zeta one, in the DFT code (12 atoms): 16 s on 8 vCPUs (AMD EPYC).", "search for the saddle point, with the learned potential OrbMol-v2 (28 atoms): 769 s on 4 vCPUs (AMD EPYC).", "PBE0-D3(BJ) saddle search and vibrations, in the DFT code (28 atoms): 217 s on 8 vCPUs (AMD EPYC)."]}